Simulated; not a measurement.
{"formula": "BaAl4O7", "space_group": "Pnma", "property": "pair of antisites", "of": {"defect": "Al and Ba on each other's sites", "charge": 0}, "method": {"name": "r²SCAN supercell, relaxed in a fixed cell", "program": "dft", "known_error": "It wasn't checked against measurement; in seven tests a larger cell changed it by up to 0.34 eV, and may change it by more where the two atoms aren't neighbours or leave their sites."}, "notes": ["Only the neutral defect was calculated, though in a crystal with a gap a charged one may cost less.", "An element's sites are numbered in the order in which the structure lists them.", "The remaining notes are on the crystal's structure and ground state.", "The gap in r²SCAN is typically 20 to 30% too narrow, by our tests."], "caution": "The crystal's structure or ground state is in some doubt; see the notes after the results.", "structure": {"cell": {"a": 10.264, "b": 12.891, "c": 4.898}, "sites": [["Ba", "4c", 0.1664, 0.25, 0.2266], ["Al", "8d", 0.0922, 0.6319, 0.2937], ["Al", "8d", 0.1569, 0.0016, 0.7997], ["O", "4c", 0.3384, 0.25, 0.7082], ["O", "8d", 0.0693, 0.1162, 0.8024], ["O", "8d", 0.1097, 0.6134, 0.6454], ["O", "8d", 0.1899, 0.5312, 0.1453]], "relaxed_in": "r²SCAN", "starting_structure": "a calculated one from the Materials Project"}, "values": {"energy_to_exchange_two_nearby_atoms_eV": null}, "ground_state": {"method": "r²SCAN", "program": "dft", "energy_above_hull_meV_per_atom": 40, "magnetic_order": "none"}, "notes_on_the_results": {"notes": ["Its energy isn't settled. Of the 36 atoms over 5.0 Å away, it moves 3 by more than the 0.5 Å that is allowed. The largest such move is O's 0.93 Å, so the supercell may be too small for it, or the crystal unstable. In a supercell of 96 atoms that repeats every 9.8 Å, the calculation gave 5.04 eV for the exchange of Al2–Ba (3.73 Å). A lone swap's energy in this crystal may be very different, so nothing here counts as a value. A learned potential (PET-OMat) gave DFT its first guess.", "The remaining notes are on the crystal's structure and ground state.", "The crystal's relaxation began in space group Pmc2_1 with 48 atoms in the primitive cell, and ended within 0.03 Å of the higher symmetry of space group Pnma.", "Another structure of this formula, one built by analogy with a form of SrAl₄O₇, in space group C2/c, lies 24 meV per atom below the crystal."]}, "run_times": {"this_property": ["The learned potential PET-OMat, relaxations of a supercell with an antisite pair (96 atoms, 7 defect positions): 4.0 min on 16 vCPUs (AMD EPYC).", "r²SCAN relaxation in a fixed cell, 5 runs (96 atoms, 4 k-points): from 32 s (7 steps) to 82 s (25 steps) on 16 vCPUs (AMD EPYC), summing to 3.6 min.", "r²SCAN single point, 10 runs: from 18 s (48 atoms, 54 k-points) to 85 s (96 atoms, 3×3×3 k-mesh) on 16 vCPUs (AMD EPYC), summing to 5.8 min.", "r²SCAN single point (48 atoms, 8 k-points): 18 s on 4 vCPUs (AMD EPYC).", "Together these used 3.6 vCPU-hours.", "Its runs, timed or not, include those on the perfect crystal."]}}